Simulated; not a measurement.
{"formula": "Zr5PtGa2", "space_group": "I4/mcm", "property": "relaxed structure and formation energy", "method": {"name": "r²SCAN", "program": "dft", "known_error": "On alloys and other crystals with few anions or none in our tests, it missed measured formation enthalpies by 0.05 eV per atom and volumes by 1.5% on average. Its competing phases and elements may have used any of our builds. Put on one zero, their energies agreed within 0.13 meV per atom in nine of ten, but about one magnetic run in fifty ended in another state."}, "notes": ["A learned potential took the relaxation's first steps, and DFT finished it. No distortion of lower symmetry was looked for, except any that an order of spins or orbitals brings, so the crystal may be unstable against one.", "The values with spin–orbit coupling rest on a further run, with no atom moved and the spins started along c. All the others leave it out.", "The hull is built from a list of measured and predicted phases of these elements, in the same method. Most of those were relaxed by a learned potential and then loosely by DFT, which in a few left the potential's cell as it was.", "In our tests the cohesive energies of 22 transition metals missed by 0.4 eV per atom on average, and a compound carries its elements' errors in proportion.", "The states at the Fermi level are averaged over about 0.1 eV.", "A label such as Zr1 counts that element's sites, in the structure's order.", "The formation energy is relative to ω-Zr (lower in r²SCAN than its usual form), fcc Pt and α-Ga.", "Our list of phases has no other structure of this formula, so none was compared.", "r²SCAN can give a metal moments that are too large, or that the real one lacks, and can choose the wrong order."], "values": {"formation_energy_eV_per_atom": -0.634, "energy_above_hull_meV_per_atom": 65, "cohesive_energy_eV_per_atom": 5.61, "band_gap_eV": 0.0, "states_at_fermi_level_per_eV_per_atom": 0.94, "unenhanced_sommerfeld_coefficient_mJ_per_K2_per_mol_of_atoms": 2.21, "density_g_per_cm3": 8.17, "volume_Å3_per_atom": 20.08, "magnetic_order": "antiferromagnetic", "kind_of_order_is_decided_in_this_method": true, "net_moment_μB_per_formula_unit": 0.0, "formation_energy_with_spin_orbit_eV_per_atom": -0.638, "band_gap_with_spin_orbit_eV": 0.0, "states_at_fermi_level_with_spin_orbit_per_eV_per_atom": 0.95, "dimensions_of_bonding": 3, "is_polar": false, "nearest_neighbours_Å": {"Ga–Ga": 2.57, "Zr–Ga": 2.78, "Zr–Pt": 2.92}, "neighbours": {"Zr1": "4 Ga at 2.78 Å, 2 Pt at 3.22 Å and 8 Zr at 3.27 Å", "Zr2": "3 Ga (1 at 2.82 and 2 at 2.87 Å), 2 Pt at 2.92 Å and 10 Zr at 3.05 to 3.72 Å", "Pt": "10 Zr (8 at 2.92 and 2 at 3.22 Å)", "Ga": "1 Ga at 2.57 Å and 8 Zr (2 at 2.78, 2 at 2.82 and 4 at 2.87 Å)"}, "lowest_mixture_of_other_formulas": [{"formula": "Zr2Ga", "space_group": "I4/mcm", "share_of_atoms": 0.75, "formation_energy_eV_per_atom": -0.53, "structure_is_from": "the Materials Project"}, {"formula": "ZrPt", "space_group": "Cmcm", "share_of_atoms": 0.25, "formation_energy_eV_per_atom": -1.207, "structure_is_from": "the Materials Project"}], "energy_above_that_mixture_meV_per_atom": 65}, "structure": {"cell": {"a": 7.062, "c": 12.888}, "sites": [["Zr", "4c", 0, 0, 0], ["Zr", "16l", 0.1671, 0.6671, 0.1508], ["Pt", "4a", 0, 0, 0.25], ["Ga", "8h", 0.3715, 0.8715, 0]], "relaxed_in": "r²SCAN", "before_relaxation": {"source": "a calculated one from the Alexandria database", "space_group": "I4/mcm", "cell": {"a": 7.092, "c": 12.883}, "sites": [["Zr", "4c", 0, 0, 0], ["Zr", "16l", 0.1655, 0.6655, 0.1515], ["Pt", "4a", 0, 0, 0.25], ["Ga", "8h", 0.3697, 0.8697, 0]]}}, "run_times": {"relaxation_and_ground_state": ["The learned potential PET-MAD, first guess at the structure, which DFT may not use (16 atoms): 10 s on 4 vCPUs (AMD EPYC).", "r²SCAN single point, 4 runs (16 atoms): from 21 s (5×5×5 k-mesh, light settings) to 53 s (5×5×5 k-mesh, spin-polarised, light settings) on 4 vCPUs (Intel Xeon), summing to 2.5 min.", "r²SCAN single point, 6 runs (spin-polarised): from 31 s (16 atoms, 288 k-points) to 3.1 min (32 atoms, 144 k-points) on 16 vCPUs, summing to 8.3 min.", "r²SCAN relaxation (16 atoms, 147 k-points, spin-polarised, 6 steps): 53 s on 16 vCPUs (Intel Xeon).", "r²SCAN single point, 2 runs (spin-polarised, light settings): 31 s (16 atoms, 5×5×5 k-mesh) and 66 s (32 atoms, 64 k-points) on 16 vCPUs (AMD EPYC).", "r²SCAN single point with band energies (32 atoms, 144 k-points, bands at 63 k-points, spin-polarised): 82 s on 16 vCPUs (AMD EPYC).", "r²SCAN single point with density of states (32 atoms, 32 k-points, 256-point k-mesh for the density of states, spin-polarised): 2.1 min on 16 vCPUs (Intel Xeon).", "r²SCAN+SOC single point with density of states (32 atoms, 32 k-points, 256-point k-mesh for the density of states): 2.9 min on 16 vCPUs (Intel Xeon).", "Together these used 4.8 vCPU-hours."]}}